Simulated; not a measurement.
{"formula": "Mg2Rh5BeB2", "space_group": "P4/mbm", "property": "Seebeck coefficient against doping and temperature", "of": {"carriers": "holes"}, "method": {"name": "Boltzmann equation at a constant relaxation time, on r²SCAN's bands with spin–orbit coupling", "program": "The DFT code and BoltzTraP2 26.3.1", "known_error": "In our tests on six undoped semimetals at 300 K, it had the wrong sign in four, and missed the measured coefficients by 9 to 177 μV/K. In later tests with the DFT code on ScAs and WSi₂, whose bands overlap by over 1 eV, it had the right signs, and missed their small coefficients by up to 7 μV/K. Our only test on a doped crystal whose bands overlap by over 0.1 eV in r²SCAN was Cu₃SbSe₄, which is really a semiconductor, and there it missed measured coefficients by up to 340 μV/K. Our checks add no k-points between the lines that a note describes, so a value can occasionally be off by several times what they show, above all where many bands cross near an edge, as in a supercell."}, "notes": ["Each mass is that of one parabolic band with as many holes and the same conductivity or Seebeck coefficient. Those are of the holes alone, and count the undoped crystal's own among them. The Seebeck mass is null where no such band was found.", "The values without an axis are for grains of all orientations side by side.", "While one sign of carrier conducts, the coefficient depends on how the relaxation time changes with energy, and not on its length. The second set of values has scattering in proportion to the density of states, which in doped crystals missed measurements by more, nearly always falling short, and sometimes had the wrong sign. Among undoped semimetals it had the measured sign in CoSi, NbP, NbAs, TaAs and ScAs, but on r²SCAN's bands not in Fe₂VAl.", "Doping only moves the Fermi level in the static crystal's bands, which is crude at 10²¹ per cm³. Phonon drag and polarons are left out, and whether the crystal can be so doped or so heated isn't calculated."], "caution": "Some of these results are doubtful; see the notes after them.", "values": {"net_doping_per_cm3": [1e+18, 1e+19, 1e+20, 1e+21], "seebeck_coefficient_microvolt_per_K": {"300 K": [1, 1, 1, 1], "600 K": [4, 4, 4, 4], "900 K": [8, 8, 7, 7]}, "seebeck_coefficient_with_scattering_by_density_of_states_microvolt_per_K": {"300 K": [-1, -1, -1, 0], "600 K": [0, 0, 0, -1], "900 K": [-1, -1, -1, -3]}, "seebeck_coefficient_by_axis_microvolt_per_K": {"a": {"300 K": [-7, -7, -7, -7], "600 K": [-9, -9, -9, -7], "900 K": [-7, -7, -7, -6]}, "c": {"300 K": [5, 5, 5, 5], "600 K": [10, 10, 10, 9], "900 K": [15, 15, 15, 13]}}, "conductivity_over_relaxation_time_1e18_per_ohm_m_s": {"300 K": [470, 470, 470, 470], "600 K": [470, 470, 470, 470], "900 K": [460, 460, 460, 470]}, "conductivity_over_relaxation_time_by_axis_1e18_per_ohm_m_s": {"a": {"300 K": [230, 230, 230, 220], "600 K": [230, 230, 230, 230], "900 K": [230, 230, 230, 230]}, "c": {"300 K": [940, 940, 940, 970], "600 K": [940, 940, 940, 960], "900 K": [920, 920, 930, 950]}}, "undoped_seebeck_coefficient_microvolt_per_K": {"300 K": 1, "600 K": 4, "900 K": 8}, "undoped_seebeck_coefficient_with_scattering_by_density_of_states_microvolt_per_K": {"300 K": -1, "600 K": 0, "900 K": -1}, "undoped_seebeck_coefficient_by_axis_microvolt_per_K": {"a": {"300 K": -7, "600 K": -9, "900 K": -7}, "c": {"300 K": 5, "600 K": 10, "900 K": 15}}, "undoped_conductivity_over_relaxation_time_1e18_per_ohm_m_s": {"300 K": 470, "600 K": 470, "900 K": 460}, "undoped_conductivity_over_relaxation_time_by_axis_1e18_per_ohm_m_s": {"a": {"300 K": 230, "600 K": 230, "900 K": 230}, "c": {"300 K": 940, "600 K": 940, "900 K": 920}}, "undoped_carriers_of_each_sign_per_cm3": {"300 K": 9.4e+21, "600 K": 9.4e+21, "900 K": 9.4e+21}, "fermi_level_below_the_valence_band_top_eV": {"300 K": [0.85, 0.85, 0.86, 0.89], "600 K": [0.85, 0.85, 0.85, 0.89], "900 K": [0.85, 0.85, 0.85, 0.89]}, "conductivity_mass_in_electron_masses": {"300 K": [0.89, 0.89, 0.89, 0.94], "600 K": [0.89, 0.89, 0.9, 0.94], "900 K": [0.9, 0.9, 0.91, 0.95]}, "seebeck_mass_in_electron_masses": {"300 K": [null, null, null, null], "600 K": [0.63, 0.63, 0.63, 0.63], "900 K": [0.77, 0.77, 0.76, 0.73]}, "highest_power_factor_over_relaxation_time_1e10_W_per_m_K2_s": {"300 K": 0.067, "600 K": 0.72, "900 K": 2.6}, "doping_at_that_power_factor_per_cm3": {"300 K": 1e+17, "600 K": 1e+17, "900 K": 1e+17}, "seebeck_coefficient_at_that_power_factor_microvolt_per_K": {"300 K": 1, "600 K": 4, "900 K": 8}, "overlap_of_these_bands_eV": 1.66}, "structure": {"cell": {"a": 9.141, "c": 2.867}, "sites": [["Mg", "4g", 0.1752, 0.6752, 0], ["Rh", "2c", 0, 0.5, 0.5], ["Rh", "8j", 0.0702, 0.2073, 0.5], ["Be", "2a", 0, 0, 0], ["B", "4g", 0.37, 0.87, 0]], "relaxed_in": "r²SCAN", "starting_structure": "a calculated one from the Materials Cloud three-dimensional crystals database, as copied in the data set Massive Atomic Diversity"}, "ground_state": {"method": "r²SCAN", "program": "dft", "energy_above_hull_meV_per_atom": 0, "magnetic_order": "none"}, "notes_on_the_results": {"notes": ["The undoped crystal's own electrons and holes change the coefficient by 10 μV/K or more up to 10²¹ per cm³ at 300 K, up to 10²¹ at 600 K and up to 10²¹ at 900 K, and the second set's often at heavier doping and lower temperature too. Those values hang on the overlap, and on giving electrons and holes the same relaxation time. r²SCAN can close a real gap.", "The bands have an overlap of 1.66 eV, against an overlap of 1.68 eV without spin–orbit coupling. A narrow gap or an overlap can change much with the method, and these results with it.", "Within 0.3 eV of their top, the valence bands have maxima at a point near k = (0.5, 0.5, 0.47) (2 valleys), at a point near k = (0.5, 0.5, 0.4) (2 valleys, 0.02 eV lower), at a point near k = (0.5, 0.02, 0.46) (4 valleys, 0.07 eV lower), at Z (one valley, 0.08 eV lower) and further off at other points. Here k is in the reciprocal axes of the conventional cell. Valleys with a barrier of under 15 meV between them count as one. Where two bands cross, the interpolation can make the crossing look like a valley.", "The sums count the calculated bands' states within 1.2 eV of the band edges, with BoltzTraP2's limit on the Fermi function's argument (fd._FD_XMAX) set to 60. For the second set, our script finds the mean squared velocity at each energy in bins of 0.005 meV, on up to eight randomly shifted k-meshes.", "BoltzTraP2 interpolated the bands from 1,912 k-points that symmetry leaves distinct, and misses further points in and around the overlap by about 4 meV. The crystal's lattice planes lie up to 9.1 Å apart, so each k-point near a band edge was put on a line of 16 across the zone, at right angles to those planes. As a check, the sums were repeated with lines of half as many, and on a coarser mesh of the interpolated bands, each time with other random shifts. That changes the given tables of Seebeck coefficients and conductivities by 2% or less, with a coefficient's size taken as at least 86 μV/K and at most 500.", "If the real crystal has a gap, even HSE06 may leave it too narrow or closed, since the structure was relaxed without one, which can move the bonds that set it.", "The undoped values hang on the overlap, and the coefficient above all on the assumption that electrons and holes have the same relaxation time. At 300 and 900 K the two sets disagree even in its sign, so the bands alone don't settle it.", "The highest power factor is sought among the dopings of 10¹⁷ to 10²¹ per cm³ that give the coefficient the carriers' own sign, and leave the Fermi level within 0.5 eV of the overlap. At 300, 600 and 900 K it is still rising at one of those limits. At 300, 600 and 900 K its coefficient is under 100 μV/K in size, so the carriers' own conduction of heat would leave a poor thermoelectric."]}, "run_times": {"this_property": ["r²SCAN+SOC single point with band energies, 6 runs (20 atoms, 224 k-points): from 42 s (bands at 30 k-points) to 2.2 min (bands at 138 k-points) on 16 vCPUs, summing to 7.9 min.", "r²SCAN+SOC single point with band energies, 8 runs (20 atoms, 224 k-points): from 62 s (bands at 158 k-points) to 9.8 min (bands at 159 k-points) on 16 vCPUs (Intel Xeon), summing to 31 min.", "BoltzTraP2, band interpolation and Boltzmann transport, 3 runs (20 atoms, 30 bands): from 56 s (1,373 irreducible k-points) to 1.8 min (1,912 irreducible k-points) on 4 vCPUs (AMD EPYC), summing to 4.0 min.", "BoltzTraP2, band interpolation and search for valleys (20 atoms, 30 bands, 653 irreducible k-points): 11 s on 4 vCPUs (AMD EPYC).", "Together these used 11 vCPU-hours."]}}